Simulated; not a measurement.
{"formula": "CaO", "space_group": "Fm-3m", "property": "relaxed structure and ground state", "method": {"name": "BLYP", "program": "dft", "in_general": "The crystal is relaxed with density functional theory in a plane-wave PAW code, using BLYP, a GGA functional, with spin. DFT starts from a learned potential's guess (PET-MAD or PET-OMat) where that lies near the starting structure, and from the starting structure too where the guess goes far. A few collinear magnetic orders are tried wherever a moment survives, and the relaxation keeps the starting symmetry unless such an order lowers it. All this is at 0 K, for perfectly ordered crystals, without zero-point energy, spin–orbit coupling, a Hubbard U or long-range dispersion forces."}, "values": {"volume_Å3_per_atom": 14.44, "density_g_per_cm3": 3.23, "formation_energy_eV_per_atom": -3.137, "band_gap_eV": 3.76, "least_direct_gap_eV": 4.13, "magnetic_order": "none"}, "structure": {"cell": {"a": 4.87}, "sites": [["Ca", "4a", 0, 0, 0], ["O", "4b", 0.5, 0.5, 0.5]], "relaxed_in": "BLYP", "starting_structure": "a measured one from the Crystallography Open Database", "before_relaxation": {"space_group": "Fm-3m", "cell": {"a": 4.811}, "sites": [["Ca", "4a", 0, 0, 0], ["O", "4b", 0.5, 0.5, 0.5]]}}, "measured": ["Measured at 300 K: a = 4.811 Å (Fiquet et al., Physics and Chemistry of Minerals, 1999; COD 9006712). The relaxed volume is 3.7% larger."], "notes_on_the_results": {"notes": ["Relaxed CaO: space group Fm-3m, 2 atoms in the primitive cell, 14.44 Å³ per atom, 3.23 g/cm³", "Neighbours: Ca has 6 O at 2.43 Å [CaO₆ octahedron]. O has 6 Ca at 2.43 Å. The shortest Ca–Ca distance is 3.44 Å.", "Formation energy: −3.137 eV per atom, from fcc Ca (space group Fm-3m) and O₂ molecules.", "Magnetism: no moments survive from a start with parallel spins.", "Band gap (BLYP): 3.76 eV, indirect, from Γ to X. The least direct gap is 4.13 eV, at X."]}, "run_times": {"this_calculation": ["BLYP single point, 2 runs (2 atoms): 1 s (11×11×11 k-mesh) and 3 s (7×7×7 k-mesh, spin-polarised) on 4 vCPUs (Intel Xeon).", "BLYP relaxation (2 atoms, 7×7×7 k-mesh, 5 steps): 1 s on 4 vCPUs (Intel Xeon).", "BLYP single point with band energies, 2 runs (2 atoms, 7×7×7 k-mesh): 1 s (bands at 73 k-points) and 1 s (bands at 5 k-points) on 4 vCPUs (Intel Xeon).", "Together these used 28 vCPU-seconds."]}}